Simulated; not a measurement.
{"formula": "ScZr2Ti", "space_group": "Pmmn", "property": "relaxed structure and formation energy", "method": {"name": "r²SCAN", "program": "dft", "known_error": "On alloys and other crystals with few anions or none in our tests, it missed measured formation enthalpies by 0.05 eV per atom and volumes by 1.5% on average. Its competing phases and elements may have used any of our builds. Put on one zero, their energies agreed within 0.13 meV per atom in nine of ten, but about one magnetic run in fifty ended in another state."}, "notes": ["A learned potential took the relaxation's first steps, and DFT finished it. No distortion of lower symmetry was looked for, except any that an order of spins or orbitals brings, so the crystal may be unstable against one.", "The hull is built from a list of measured and predicted phases of these elements, in the same method. Most of those were relaxed by a learned potential and then loosely by DFT, which in a few left the potential's cell as it was.", "In our tests the cohesive energies of 22 transition metals missed by 0.4 eV per atom on average, and a compound carries its elements' errors in proportion.", "The states at the Fermi level are averaged over about 0.1 eV.", "A label such as Zr1 counts that element's sites, in the structure's order.", "Our list of phases has no other structure of this formula, so none was compared."], "caution": "Some of these results are doubtful; see the notes after them.", "structure": {"origin_choice": 2, "cell": {"a": 3.083, "b": 4.902, "c": 11.696}, "sites": [["Sc", "2a", 0.25, 0.25, 0.0677], ["Zr", "2a", 0.25, 0.25, 0.3267], ["Zr", "2a", 0.25, 0.25, 0.7903], ["Ti", "2b", 0.25, 0.75, 0.4522]], "relaxed_in": "r²SCAN", "before_relaxation": {"source": "a calculated one from the Alexandria database", "space_group": "Pmmn", "origin_choice": 2, "cell": {"a": 3.067, "b": 4.889, "c": 11.699}, "sites": [["Sc", "2a", 0.25, 0.25, 0.0666], ["Zr", "2a", 0.25, 0.25, 0.3271], ["Zr", "2a", 0.25, 0.25, 0.7916], ["Ti", "2b", 0.25, 0.75, 0.4517]]}}, "values": {"formation_energy_eV_per_atom": 0.089, "energy_above_hull_meV_per_atom": 100, "cohesive_energy_eV_per_atom": 4.93, "band_gap_eV": 0.0, "states_at_fermi_level_per_eV_per_atom": 1.09, "unenhanced_sommerfeld_coefficient_mJ_per_K2_per_mol_of_atoms": 2.57, "density_g_per_cm3": 5.17, "volume_Å3_per_atom": 22.09, "magnetic_order": "antiferromagnetic", "kind_of_order_is_decided_in_this_method": false, "net_moment_μB_per_formula_unit": 0.0, "dimensions_of_bonding": 3, "is_polar": false, "nearest_neighbours_Å": {"Zr–Ti": 2.86, "Sc–Zr": 3.03, "Zr–Zr": 3.08}, "neighbours": {"Sc": "6 Zr (1 at 3.03, 1 at 3.24 and 4 at 3.34 Å) and 6 Sc (2 at 3.08 and 4 at 3.30 Å) [cuboctahedron]", "Zr1": "4 Ti (2 at 2.86 and 2 at 3.01 Å), 1 Sc at 3.03 Å and 6 Zr (2 at 3.08 and 4 at 3.20 Å)", "Zr2": "6 Zr (2 at 3.08 and 4 at 3.20 Å), 2 Ti at 3.23 Å and 5 Sc (1 at 3.24 and 4 at 3.34 Å)", "Ti": "6 Zr (2 at 2.86, 2 at 3.01 and 2 at 3.23 Å) and 6 Ti (2 at 3.08 and 4 at 3.10 Å) [anticuboctahedron]"}, "lowest_mixture_of_other_formulas": [{"formula": "ScZr8", "space_group": "P6/mmm", "share_of_atoms": 0.562, "formation_energy_eV_per_atom": -0.02, "structure_is_by_analogy": true}, {"formula": "Ti", "share_of_atoms": 0.25}, {"formula": "Sc", "share_of_atoms": 0.188}], "energy_above_that_mixture_meV_per_atom": 100}, "notes_on_the_results": {"notes": ["The formation energy is relative to hcp Sc (ferromagnetic in r²SCAN, unlike the real metal; the moments lower that metal by about 40 meV per Sc atom), ω-Zr (lower in r²SCAN than its usual form) and ω-Ti (lower in r²SCAN than its usual form).", "The magnetic order is undecided, since the lowest states are too close to rank with confidence. DFT often gives a metal weak moments that the real one lacks, so this one's may not be real.", "In its magnetic order, a distortion shifts atoms by up to 0.01 Å, which is averaged out in the structure that is given."]}, "run_times": {"relaxation_and_ground_state": ["The learned potential PET-MAD, first guess at the structure, which DFT may not use (8 atoms): 20 s on 4 vCPUs (AMD EPYC).", "r²SCAN single point, 11 runs (8 atoms): from 16 s (48 k-points, spin-polarised) to 82 s (264 k-points, spin-polarised, light settings) on 4 vCPUs (AMD EPYC), summing to 7.7 min.", "r²SCAN single point, 13 runs (spin-polarised): from 17 s (16 atoms, 144 k-points, light settings) to 80 s (16 atoms, 128 k-points, light settings) on 16 vCPUs (AMD EPYC), summing to 8.9 min.", "r²SCAN relaxation, 3 runs: from 14 s (8 atoms, 504 k-points, 4 steps) to 1.9 min (16 atoms, 252 k-points, spin-polarised, 4 steps) on 16 vCPUs (AMD EPYC), summing to 2.6 min.", "r²SCAN single point with band energies (16 atoms, 252 k-points, bands at 204 k-points, spin-polarised): 73 s on 16 vCPUs (AMD EPYC).", "Together these used 3.9 vCPU-hours."]}}